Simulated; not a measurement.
{"formula": "InS", "space_group": "Immm", "property": "Bader charges", "method": {"name": "r²SCAN+rVV10, with Bader's analysis of the density", "program": "our DFT code", "known_error": "In our tests on over 100 crystals, our DFT code's and VASP's mean charges of an element differed by 0.01 e in the median, and by about 0.3 e at most, in perchlorates, where our DFT code's match a calculation with all the electrons."}, "notes": ["A Bader charge is not an oxidation state: in a salt it's usually smaller, and in an alloy it also counts how the atoms share the space.", "Our own script averages the atoms' charges, and gives any maximum of the density on a bond between two like atoms of a non-metal or metalloid to those atoms.", "The remaining notes are on the crystal's structure and ground state.", "The gap in r²SCAN+rVV10 is typically 20 to 30% too narrow, by our tests."], "caution": "The crystal's structure or ground state is in some doubt; see the notes after the results.", "values": {"mean_charges_e": {"In": 0.98, "S": -0.98}, "mean_basin_volumes_Å3": {"In": 22.3, "S": 29.3}}, "structure": {"cell": {"a": 3.902, "b": 5.578, "c": 9.54}, "sites": [["In", "4i", 0, 0, 0.1451], ["S", "4j", 0.5, 0, 0.312]], "relaxed_in": "r²SCAN+rVV10", "starting_structure": "a calculated one from the Alexandria database"}, "ground_state": {"method": "r²SCAN+rVV10", "program": "our DFT code", "energy_above_hull_meV_per_atom": 21, "magnetic_order": "none"}, "notes_on_the_results": {"notes": ["The remaining notes are on the crystal's structure and ground state.", "The crystal's relaxation began in space group C2/m with 4 atoms in the primitive cell, and ended within 0.03 Å of the higher symmetry of space group Immm.", "The crystal's strongest bonds, judged by their lengths, formed layers before its relaxation, and now form a three-dimensional network.", "The crystal lies 21 meV per atom above another structure of this formula, a measured one (COD 1540925) in space group Pnnm."]}, "run_times": {"this_property": ["Our DFT code, r²SCAN+rVV10 single point with Bader charges (4 atoms, 384 k-points): 12 s on 4 vCPUs (AMD EPYC)."]}}